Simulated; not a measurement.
{"formula": "In(IO3)3", "space_group": "R-3", "property": "band gap", "method": {"name": "HSE06, without phonons or spin–orbit coupling, but for the values that name the coupling", "program": "dft"}, "notes": ["HSE06's band edges were sought on its k-mesh, at points where the ground state's bands lie at or near their edges, and where its own levels pointed to a narrower gap. So a place that symmetry doesn't fix is usually taken from those bands, and is only rough.", "The change that spin–orbit coupling makes to the gap is from HSE06 made self-consistent with it.", "Coordinates of k are in the reciprocal axes of the conventional cell."], "structure": {"cell": {"a": 9.715, "c": 14.076}, "sites": [["In", "6c", 0, 0, 0.1766], ["I", "18f", 0.0049, 0.2971, 0.5822], ["O", "18f", 0.0311, 0.1862, 0.2728], ["O", "18f", 0.0301, 0.7547, 0.5432], ["O", "18f", 0.0454, 0.201, 0.9086]], "relaxed_in": "r²SCAN+rVV10", "starting_structure": "a measured one from the Crystallography Open Database"}, "values": {"band_gap_eV": 4.48, "gap_type": "indirect", "valence_top_at": "near k = (0.07, 0.3, 0.94)", "conduction_bottom_at": "zone-boundary point k = (0, 0, 1.5)", "least_direct_gap_eV": 4.54, "least_direct_gap_at": "zone-boundary point k = (0, 0, 1.5)", "band_gap_with_spin_orbit_eV": 4.45, "least_direct_gap_with_spin_orbit_eV": 4.51}, "ground_state": {"method": "r²SCAN+rVV10", "program": "dft", "energy_above_hull_meV_per_atom": 0, "band_gap_eV": 3.54, "band_gap_with_spin_orbit_eV": 3.51, "magnetic_order": "none"}, "notes_on_the_results": {"on_the_method": {"known_error": "In our tests on crystals other than halides to which it gave 4 to 6 eV, HSE06 missed 14 measured band gaps by 0.4 eV on average, nearly always too narrow, and 28 edges of absorption by as much, either way."}}, "run_times": {"this_property": ["HSE06 single point with band energies, 2 runs (26 atoms, 3×3×3 k-mesh): 43 s (bands at 2 k-points) and 45 s (bands at 4 k-points) on 16 vCPUs (AMD EPYC).", "HSE06+SOC single point with band energies (26 atoms, 3×3×3 k-mesh, bands at 2 k-points): 4.5 min on 32 vCPUs (AMD EPYC).", "Together these used 2.8 vCPU-hours."]}}